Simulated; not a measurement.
{"formula": "GaMo4S8", "space_group": "F-43m", "property": "an insulator's band gap by Slater's half-occupation idea, a semilocal stand-in for GW", "method": {"name": "the DFT-1/2 method, starting from the crystal as relaxed in r²SCAN", "program": "VASP 6.6.1; Quantum ESPRESSO 7.5 for the free atoms' tabulated potentials", "run_in": "PBEsol-1/2", "in_general": "Ferreira, Marques and Teles's method (2008) adds to PBEsol the change in an atom's potential on losing half an electron, cut off to give the widest gap. It is self-consistent, without spin–orbit coupling. Quantum ESPRESSO's atomic code gives that change in the potential, and VASP the levels. Our own scripts trim the change, add it to the PAW data, choose the shells and radii, and find the band edges.", "caveats": ["Its base functional and its rule for d shells were kept here partly because the alternatives overshot measured gaps further, and this crystal may have been among those compared."]}, "caution": "Some of these results are doubtful; see the notes after them.", "values": {"band_gap_in_PBEsol-1/2_in_eV": 0.11, "excess_of_the_least_direct_gap_over_the_band_gap_in_PBEsol-1/2_in_eV": 0.02}, "structure": {"cell": {"a": 9.79}, "sites": [["Ga", "4a", 0, 0, 0], ["Mo", "16e", 0.3984, 0.3984, 0.3984], ["S", "16e", 0.135, 0.135, 0.135], ["S", "16e", 0.6331, 0.6331, 0.6331]], "relaxed_in": "r²SCAN", "starting_structure": "a measured one from the Crystallography Open Database"}, "notes_on_the_results": {"notes": ["Band gap in PBEsol-1/2, by VASP, on the structure and in the magnetic order that r²SCAN gave: 0.11 eV, indirect, from X to W. Both edges belong to the minority spin. The least direct gap within one spin is 0.13 eV, at W. It began from free atoms with the ground state's moments, so a shell that has a choice of orbitals may have filled others than the ground state's.", "In plain PBEsol, the valence top's projection on the atoms' orbitals is 80% Mo d and 16% S p. Several sets of shells were tried. Of those that ended with their shells at the top, this one gave the widest gap. Half an electron was taken from S 3p.", "The radius was scanned on a coarser k-mesh, where plain PBEsol gives no gap. With S 3p's potential cut off at 1.34, 1.57 and 1.83 Å, the gap is 0.11, 0.11 and 0.09 eV, so 1.47 Å was taken, at the peak of a curve through those.", "With the correction, the projection is 84% Mo d and 13% S p at the valence top, and 84% Mo d and 11% S p at the conduction bottom. Both edges have much Mo d in them. The correction lowers all of a shell's orbitals alike, so the method is unreliable for such a gap.", "The method is poor for magnets. In our tests the gaps of Fe₂O₃, MnO and NiO lay 0.6, 1.6 and 3.3 eV under the measured ones, Cr₂O₃'s wasn't widened, and CoO's and EuO's stayed closed. Both spins have the same correction here, but Doumont, Tran and Blaha (2019) did little better on the first five with one that depends on the spin.", "Band gap in r²SCAN itself, by our DFT code in the ground state: 0.21 eV, indirect, from X to Γ.", "Moments within atomic spheres in PBEsol-1/2: Mo 0.16 μB (r²SCAN has 0.17)."], "on_the_method": {"caveats": ["The least direct gap within one spin is 0.13 eV, at W. It began from free atoms with the ground state's moments, so a shell that has a choice of orbitals may have filled others than the ground state's.", "With the correction, the projection is 84% Mo d and 13% S p at the valence top, and 84% Mo d and 11% S p at the conduction bottom. Both edges have much Mo d in them. The correction lowers all of a shell's orbitals alike, so the method is unreliable for such a gap.", "The method is poor for magnets. In our tests the gaps of Fe₂O₃, MnO and NiO lay 0.6, 1.6 and 3.3 eV under the measured ones, Cr₂O₃'s wasn't widened, and CoO's and EuO's stayed closed. Both spins have the same correction here, but Doumont, Tran and Blaha (2019) did little better on the first five with one that depends on the spin."]}}, "run_times": {"this_calculation": ["VASP, PBEsol-1/2 ground state and band-edge search, with the coarser runs that choose the correction (13 atoms, 72 k-points, spin-polarised): 16 min on 16 vCPUs (AMD EPYC)."]}}